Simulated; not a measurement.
{"formula": "HoAl3(BO3)4", "space_group": "R32", "property": "point defect", "of": {"defect": "Be on B's site", "site": ["B", "9e", 0.4433, 0, 0.5]}, "method": {"name": "HSE06 supercell at one k-point, with the atoms held where r²SCAN left them after a search in PBEsol, and corrected for its size", "program": "VASP 6.6.1, with our DFT code for the band gap and the permittivities, and pydefect 0.10.1 for the correction", "known_error": "Only two deep acceptors' levels were checked, which were 0.06 and 0.13 eV deeper than measured; it binds localised holes less deeply than our study in r²SCAN, by up to 2 eV in the widest gaps."}, "notes": ["Charges from +1 to −1 were calculated, in a supercell of 120 atoms whose images lie 11.0 Å apart. There, at one mean-value k-point, away from Γ, VASP relaxed eleven defect structures with PBEsol, and then, with r²SCAN, the best at each charge that the defect held. A relaxation stops, often at its first step in the second functional, once it is predicted to gain under 4 meV more in the first or 8 meV in the second, and that gain is counted. One that runs out of steps may have up to 50 meV left. The size correction (after Kumagai and Oba) uses a static permittivity of 9.7 to 11.0 by axis. Of two sites it is on the one that is lowest at a charge of −1, by 0.17 eV in PBEsol. Its other charges were started only there, and on another site its levels may differ.", "Only the nearest neighbours are listed, so longer bonds may be left out.", "The remaining notes are on the crystal's structure and ground state.", "Ho is calculated as trivalent, with its 4f electrons held in the core, so their moment and levels are left out. Its PAW file is pslibrary's, regenerated with an added f projector that was set by agreement with VASP.", "The gap in r²SCAN is usually too narrow, but the 4f levels that are left out, above all Pr's and Tb's, can really lie inside a wide gap, and make the real one narrower still."], "caution": "Some of these results are doubtful; see the notes after them.", "structure": {"cell": {"a": 9.276, "c": 7.208}, "sites": [["Ho", "3a", 0, 0, 0], ["Al", "9d", 0.5556, 0, 0], ["B", "3b", 0, 0, 0.5], ["B", "9e", 0.4433, 0, 0.5], ["O", "9e", 0.5916, 0, 0.5], ["O", "9e", 0.8512, 0, 0.5], ["O", "18f", 0.033, 0.2164, 0.1872]], "relaxed_in": "r²SCAN", "starting_structure": "a measured one from the Crystallography Open Database"}, "values": {"host_band_gap_eV": 7.53, "stable_charges": [0, -1], "further_charges_may_be_stable": true, "transition_levels": [{"charges": "0/-1", "above_valence_band_eV": 0.98, "below_conduction_band_eV": 6.55}]}, "ground_state": {"method": "r²SCAN", "program": "our DFT code", "energy_above_hull_meV_per_atom": 0, "magnetic_order_without_4f_moments": "none"}, "notes_on_the_results": {"notes": ["VASP then ran HSE06 on three of the defect's structures and on the perfect cell, with the atoms held. Those are the states that were stable in r²SCAN or might become so, and the hybrid hasn't tested any other charge. The valence-band top is the perfect cell's highest level, moved by r²SCAN's step from its k-point to the true top, and the gap of 7.5 eV is HSE06's by our DFT code. The 4f electrons of Ho are held in the core, so any band edge, level or trapping that they would bring is left out.", "As the Fermi level rises through the gap, the defect's charge goes from 0 to −1. (0/−1) lies 0.98 eV above the valence-band top and 6.55 eV below the conduction-band bottom. No positive state was found to be stable in the gap (but no starting structure put a second hole into the first one's distortion).", "Counting from the valence-band top, the study from r²SCAN's energies, in the same gap, has (0/−1) at 1.77 eV. That study's energy at a charge of 0 isn't plain r²SCAN's, whose self-interaction tends to spread a carrier. The trapped hole's energy is taken from its orbital, as calculated in the same structure without that carrier.", "At a charge of −1, it has 3 O at 1.51 Å, where B had 3 O at 1.37 Å. At a charge of 0, with one unpaired electron and 70% of the atoms' spin on one O, it has 3 O at 1.48 to 1.57 Å, where B had 3 O at 1.37 Å.", "With self-interaction taken out, the study in r²SCAN traps a hole 1.77 eV from the valence-band top, at a charge of 0. Methods can differ by half an eV or more on such a carrier, even on one structure.", "At a charge of +1, r²SCAN's own state would be stable. It is left out, since this method can't put a further hole's energy on the same footing as the trapped first one's, so the defect may well turn positive.", "HSE06 often makes so wide a gap too narrow, by a few tenths of an eV or, in the widest, by over 2 eV, so levels may lie further from one edge or both than is given, and one just inside the true gap may be missed."]}, "run_times": {"this_property": ["Our DFT code, r²SCAN single point (20 atoms, 4×4×4 k-mesh): 17 s on 4 vCPUs (Intel Xeon).", "Our DFT code, HSE06 single point with band energies (20 atoms, 28 k-points, bands at 4 k-points): 47 s on 16 vCPUs (Intel Xeon).", "Our DFT code, r²SCAN single point with band energies (20 atoms, 100 k-points, bands at 4 k-points): 16 s on 4 vCPUs (Intel Xeon).", "Our DFT code, r²SCAN DFPT Γ-point phonons, permittivity and Born charges with their ground state (20 atoms, 4×4×4 k-mesh): 4.5 min on 16 vCPUs (AMD EPYC).", "pydefect, finite-size charge corrections, 18 runs: 2 to 5 s each on 4 vCPUs, summing to 48 s.", "Its runs, timed or not, include those on the perfect crystal, and the semilocal search for the defect's structures."]}}